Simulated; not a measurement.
{"material": "A free film of tetragonal (P4₂/nmc) ZrO2 with (110) faces, 3 layers of cations thick, at its crystal's own lattice, bare", "series": ["A free film of tetragonal (P4₂/nmc) ZrO2 with (110) faces, at its crystal's own lattice, bare. What changes is the thickness.", "A free film of a compound in the phase tetragonal (P4₂/nmc) with (110) faces, 3 layers of cations thick, at its crystal's own lattice, bare. What changes is the compound.", "A free film of ZrO2 with faces that come from the fluorite cube's {100}, 3 layers of cations thick, at its crystal's own lattice, bare. What changes is the phase and its face."], "method": "Plane-wave PAW DFT in VASP 6.6.1, with static nuclei and a 600 eV cutoff, on a neutral periodic film of Zr6O12 with 14 Å of vacuum and a dipole correction. It was cut from the crystal's r²SCAN+rVV10 structure (indexed on a cell of 3.595, 3.595 and 5.204 Å at 90.0°, 90.0° and 90.0°), with a face of 5.084 × 5.204 Å at 90.0°. Energies are on a 2×2 k-mesh that is shifted off Γ. Levels are on a 2×2 one with Γ, which can miss a band's edge, and so are HSE06's energies, as differences from r²SCAN+rVV10's. One-shot HSE06 is HSE06's energy and levels on r²SCAN+rVV10's orbitals, without self-consistency. There is no vibrational energy, substrate or electrode. The learned potential PET-MAD, with an electrostatic term of ours, relaxed 206 arrangements of a face on 1 cut between the layers of cations, with the inside held, and then 29 whole films. It also relaxed 4 starts made from the forms that like films take at another thickness or strain, in a smaller cell or in a like compound. With steps from PET-MAD, r²SCAN+rVV10 relaxed 3 structures, and this is the lowest. The others ended +0.00 and +0.00 eV from it. One that only DFT keeps may have little or no barrier against leaving its phase. No larger cell was searched, and no other phase unless this film or a like one fell into it. Every atom was free, with no symmetry. The other functionals' values are single points on that structure and on its crystal's. By our own marks, a film keeps its phase if at most a twentieth of its middle layers' bonds break, as few are new, and as vectors they lie within 0.3 Å of the crystal's on average, and keep 40% of the differences between their lengths. A bond that moves by over 1.2 Å counts as broken.", "known_errors": ["r²SCAN+rVV10's bare surface energies, as means over Wulff shapes, against 17 measured on oxides, nearly all by calorimetry on powders: 28% off on average (our mark is 25%), and 7 are too large in size; the changes between them are 79% off (mark 50%), and 37 of 49 go the right way. This missed our marks. The measurements disagree too: monoclinic ZrO2 has 3.45 J/m² by its heat of solution (Radha et al., 2009), and 1.93 by that of adsorbing water (Drazin and Castro, 2015).", "r²SCAN+rVV10's shifts of the outer atoms, against 18 from diffraction on TiO2, Al2O3, MgO and ZnO: 64% off on average (our mark is 40%), and 12 are too large in size; 16 of 18 have the right sign. This missed our marks.", "The crystals' ionisation energies in HSE06, one-shot or self-consistent, against 9 from photoemission on oxides and GaN: 7% off on average (our mark is 10%), and 3 are too large in size; the changes between them are 71% off (mark 50%), and 24 of 27 go the right way. This missed our marks.", "A search with twice the effort, from another seed, found a lower form, by over 0.02 J/m², in 0 of 40 bare films that keep their phase. The largest gain was 0.00 J/m², or 0% of their mean surface energy.", "The records give the forms so found, but a film with no such start may have missed as much.", "In PBEsol, Quantum ESPRESSO's energies for each area differ from VASP's by 1.1% on average, in 82 of our bare films.", "On average over the 319 of our bare ZrO2 films that had both, one-shot HSE06 differs from self-consistent HSE06 by 0.2% in the energy for each area, +0.05 eV (+0.6%) in the ionisation energy and +0.12 eV (+2.4%) in the gap."], "doubts": ["Some of these results are doubtful; see the notes after them."], "thickness_at_the_crystal's_density_nm": 0.76, "r²SCAN+rVV10_phase": "Of the 32 bonds that its middle has as cut, it has broken 8, and it has made 0 new. As vectors they lie 0.64 Å from the crystal's, and have 0% of the differences between their lengths. The coordination there is 5.4. So it has left its phase, as it was cut. Of the compound's crystals that we calculated, each turned and strained to fit, the nearest to its middle is tetragonal (P4₂/nmc), with the atoms a root-mean-square 0.21 Å off, and the next is cubic P-43m (the rhombohedral R3m phase before any strain), at 0.32 Å. That is no close fit.", "energies": {"about": "The film's energy over that of its crystal, for the area of its two faces, so it's their mean.", "excess_energy_J_per_m2": {"r²SCAN+rVV10": 1.617, "r²SCAN": 1.348, "PBEsol": 1.311, "LDA": 1.639, "one-shot HSE06": 1.195, "HSE06": 1.2, "spread_as_percent_of_the_main_value": 27}, "the_compound's_usual_phase": "monoclinic (P2₁/c)", "the_film's_energy_over_that_phase's_crystal_meV_per_cation": {"r²SCAN+rVV10": 950.8, "r²SCAN": 821.9, "PBEsol": 800.2, "LDA": 957.1, "one-shot HSE06": 754.5, "HSE06": 755.6}, "its_own_crystal's_part_of_that_meV_per_cation": {"r²SCAN+rVV10": 60.9, "r²SCAN": 79.8, "PBEsol": 78.7, "LDA": 54.7, "one-shot HSE06": 96.6, "HSE06": 95.3}}, "r²SCAN+rVV10_stress": {"about": "The film's stress beyond its crystal's, as the mean of its two faces. It's positive where a face would shrink, and x is along the cell's first axis.", "excess_stress_N_per_m": {"xx": 1.07, "yy": 2.14, "xy": 0.03}}, "levels_eV": {"the_top's_vacuum_over_the_bottom's": {"r²SCAN+rVV10": -0.02, "r²SCAN": -0.02, "PBEsol": -0.02, "LDA": -0.02, "HSE06": -0.01}, "about_the_edges": "Against the vacuum beside each face. The film's own edges are its last filled and first empty levels, wherever in the film they lie.", "the_film's_own_edges": {"r²SCAN+rVV10": {"top": {"ionisation_energy": 7.49, "electron_affinity": 3.33}, "bottom": {"ionisation_energy": 7.51, "electron_affinity": 3.34}, "gap": 4.17}, "one-shot HSE06": {"top": {"ionisation_energy": 8.26, "electron_affinity": 2.88}, "bottom": {"ionisation_energy": 8.28, "electron_affinity": 2.9}, "gap": 5.38}, "HSE06": {"top": {"ionisation_energy": 8.22, "electron_affinity": 2.95}, "bottom": {"ionisation_energy": 8.23, "electron_affinity": 2.97}, "gap": 5.26}}}, "r²SCAN+rVV10_structure": {"about": "Coordinations are Hoppe's effective ones, with their weighted bond lengths. An anion's charge is Bader's, with its hydrogens'. A face's anions are those down to 1.2 Å under its outer layer of cations.", "space_group_within_0.05_A": "C2", "its_cut_leaves_two_like_faces": true, "the_crystal": {"coordination": 6.7, "bond_A": 2.156, "bader_charge_e": 2.69, "anions": ["8 O on 4 cations at 2.23 Å, -1.34 e"]}, "layers_of_cations_from_the_top": {"coordination": [4.7, 5.4, 4.7], "bond_A": [2.046, 2.079, 2.046], "bader_charge_e": [2.6, 2.66, 2.6]}, "spacings_between_them_A": [2.712, 2.712], "their_changes_from_the_crystal's_percent": [6.7, 6.7], "each_face's_anions_and_any_foreign_ones_inside": {"top": ["2 O on 2 cations at 2.03 Å, -1.27 e", "2 O on 3 cations at 2.11 Å, -1.33 e"], "bottom": ["2 O on 2 cations at 2.03 Å, -1.27 e", "2 O on 3 cations at 2.11 Å, -1.33 e"]}, "cell_A": [[5.084, 0.0, 0.0], [0.0, 5.204, 0.0], [0.0, 0.0, 21.2]], "fractional_positions": {"O": "0.7251 0.8394 0.6701; 0.2251 0.3389 0.6700; 0.7449 0.3177 0.5870; 0.2453 0.8166 0.5868; 0.7769 0.7775 0.5423; 0.2775 0.2763 0.5421; 0.7775 0.2279 0.4579; 0.2769 0.7267 0.4578; 0.7453 0.6877 0.4132; 0.2449 0.1866 0.4131; 0.7248 0.1656 0.3300; 0.2249 0.6651 0.3299", "Zr": "0.9670 0.5953 0.6280; 0.4671 0.0950 0.6279; 0.5591 0.5024 0.5001; 0.0591 0.0017 0.4999; 0.9670 0.4093 0.3722; 0.4669 0.9089 0.3720"}}, "notes_on_the_results": {"doubts": ["This film has left the phase that it was cut from, so its values are those of what it became, and its energy for each area isn't that phase's surface energy. "]}, "run_times": ["a crystal's r²SCAN+rVV10 relaxation in VASP, with steps from PET-MAD, 10 runs (12 to 24 atoms): 274 to 1,537 s each on 16 vCPUs (AMD EPYC, Intel Xeon).", "a search of the faces with the learned potential PET-MAD, 2 runs (18 atoms): 152 to 305 s each on 16 vCPUs (AMD EPYC, Intel Xeon).", "a film's r²SCAN+rVV10 relaxation in VASP, with steps from PET-MAD, 3 runs (18 atoms): 417 to 1,287 s each on 8 vCPUs (Intel Xeon).", "relaxations with the learned potential PET-MAD (18 atoms): 34 s on 8 vCPUs (Intel Xeon).", "a film's single points in VASP, in r²SCAN+rVV10, r²SCAN, PBEsol and the LDA, with Bader's charges by critic2 (18 atoms): 430 s on 8 vCPUs (AMD EPYC).", "a film's one-shot HSE06 single point in VASP, after one in r²SCAN+rVV10 (18 atoms): 137 s on 16 vCPUs (Intel Xeon).", "a film's HSE06 single point in VASP, after one in r²SCAN+rVV10 (18 atoms): 486 s on 16 vCPUs (AMD EPYC).", "a crystal's single points in VASP, in r²SCAN+rVV10, r²SCAN, PBEsol and the LDA, with Bader's charges by critic2 (12 atoms): 221 s on 8 vCPUs (AMD EPYC).", "a crystal's one-shot HSE06 single point in VASP, after one in r²SCAN+rVV10, 3 runs (12 atoms): 158 to 197 s each on 8 vCPUs (AMD EPYC).", "a crystal's HSE06 single point in VASP, after one in r²SCAN+rVV10 (12 atoms): 736 s on 16 vCPUs (AMD EPYC).", "a crystal's single points in VASP, in r²SCAN+rVV10, r²SCAN, PBEsol and the LDA, with Bader's charges by critic2, 2 runs (12 atoms): 155 to 179 s each on 16 vCPUs (AMD EPYC).", "a crystal's HSE06 single point in VASP, after one in r²SCAN+rVV10, 2 runs (12 atoms): 952 to 1,148 s each on 32 vCPUs (AMD EPYC).", "a crystal's r²SCAN+rVV10 relaxation in VASP, with steps from PET-MAD, 2 runs (12 atoms): 330 to 446 s each on 8 vCPUs (Intel Xeon)."]}